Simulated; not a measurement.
{"formula": "Rb2AlH5", "space_group": "P4/mmm", "property": "relaxed structure and formation energy", "method": {"name": "r²SCAN", "program": "dft", "known_error": "On compounds other than oxides and halides in our tests, it missed measured formation enthalpies by 0.06 eV per atom and volumes by 1.6% on average. Its competing phases and elements may have used any of our builds. Put on one zero, their energies agreed within 0.13 meV per atom in nine of ten, but about one magnetic run in fifty ended in another state."}, "notes": ["A learned potential took the relaxation's first steps, and DFT finished it. No distortion of lower symmetry was looked for, except any that an order of spins or orbitals brings, so the crystal may be unstable against one.", "The hull is built from a list of measured and predicted phases of these elements, in the same method. Most of those were relaxed by a learned potential and then loosely by DFT, which in a few left the potential's cell as it was.", "The formation energy leaves out zero-point energy, which matters with so much hydrogen.", "A label such as H1 counts that element's sites, in the structure's order.", "The formation energy is relative to bcc Rb, fcc Al and H₂ molecules.", "The gap in r²SCAN is typically 20 to 30% too narrow, by our tests."], "caution": "Some of these results are doubtful; see the notes after them.", "structure": {"cell": {"a": 6.105, "c": 3.723}, "sites": [["Rb", "2e", 0, 0.5, 0.5], ["Al", "1a", 0, 0, 0], ["H", "1b", 0, 0, 0.5], ["H", "4j", 0.2007, 0.2007, 0]], "relaxed_in": "r²SCAN", "before_relaxation": {"source": "a calculated one, made by putting other elements into a structure from the Materials Project or the Crystallography Open Database and relaxing it with the learned potential PET-OMat", "space_group": "P4/mmm", "cell": {"a": 6.164, "c": 3.76}, "sites": [["Rb", "2e", 0, 0.5, 0.5], ["Al", "1a", 0, 0, 0], ["H", "1b", 0, 0, 0.5], ["H", "4j", 0.2001, 0.2001, 0]]}}, "values": {"formation_energy_eV_per_atom": -0.31, "energy_above_hull_meV_per_atom": 0, "cohesive_energy_eV_per_atom": 2.41, "band_gap_eV": 2.68, "gap_is_direct": false, "least_direct_gap_eV": 3.12, "density_g_per_cm3": 2.43, "volume_Å3_per_atom": 17.35, "magnetic_order": "none", "dimensions_of_bonding": 3, "is_polar": false, "nearest_neighbours_Å": {"Al–H": 1.73, "Rb–H": 2.88}, "neighbours": {"Rb": "10 H (8 at 2.88 and 2 at 3.05 Å)", "Al": "6 H (4 at 1.73 and 2 at 1.86 Å) [AlH₆ octahedron]", "H1": "2 Al at 1.86 Å (180° apart) and 4 Rb at 3.05 Å", "H2": "1 Al at 1.73 Å and 4 Rb at 2.88 Å"}, "shortest_distances_of_other_pairs_Å": {"Rb–Al": 3.58, "Rb–Rb": 3.72, "Al–Al": 3.72}, "lowest_mixture_of_other_formulas": [{"formula": "Rb3Al2H9", "space_group": "P6_3/mmc", "share_of_atoms": 0.875, "formation_energy_eV_per_atom": -0.311, "structure_is_from": "Alexandria"}, {"formula": "RbH", "space_group": "Fm-3m", "share_of_atoms": 0.125, "formation_energy_eV_per_atom": -0.257, "structure_is_from": "the Materials Project"}], "energy_above_that_mixture_meV_per_atom": -6}, "notes_on_the_results": {"notes": ["Through its 6 H, Al shares corners with 2 Al (Al–H–Al 180°). That count leaves out Rb.", "Learned potentials relaxed some other structures of this formula and put them higher, and DFT didn't calculate them, so one may still be lower. The nearest is in space group I4mm, and is estimated to lie about 30 meV per atom higher.", "The relaxed crystal is itself among the listed phases, one built by analogy with a form of K₂AlF₅.", "No moments survive from a start with parallel spins.", "The band gap is indirect, from Z to a point near k = (0, 0, 0.19). The least direct gap lies at a point near k = (0, 0, 0.24). Here k is in the reciprocal axes of the conventional cell."]}, "run_times": {"relaxation_and_ground_state": ["The learned potential PET-MAD, first guess at the structure, which DFT may not use (8 atoms): 16 s on 4 vCPUs (AMD EPYC).", "r²SCAN single point, 2 runs (8 atoms): 5 s (72 k-points, spin-polarised) and 5 s (252 k-points) on 4 vCPUs.", "r²SCAN relaxation (8 atoms, 72 k-points, 4 steps): 4 s on 4 vCPUs (Intel Xeon 6975P-C).", "r²SCAN single point with band energies, 3 runs (8 atoms, 72 k-points): from 3 s (bands at 21 k-points) to 8 s (bands at 68 k-points) on 4 vCPUs, summing to 17 s.", "Together these used 3.1 vCPU-minutes."]}}